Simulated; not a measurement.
{"formula": "Y2IrPtGa4", "space_group": "Amm2", "property": "Mössbauer parameters", "of": {"nucleus": "193Ir"}, "method": {"name": "r²SCAN", "program": "dft", "known_error": "These runs use's own PAW data, which differ from the ground state's."}, "notes": ["Spin–orbit coupling is left out, which can move the gradients at and beside Ir and Pt. In our tests it moved some heavy elements' by next to nothing, and Bi's in Bi₂Se₃ by over half.", "The line was fitted to shifts from −2.26 to +0.26 mm/s, so one outside that range may be further off."], "structure": {"cell": {"a": 6.687, "b": 4.311, "c": 10.162}, "sites": [["Y", "2a", 0, 0, 0], ["Y", "2b", 0.5, 0, 0.1646], ["Ir", "2a", 0, 0, 0.2873], ["Pt", "2b", 0.5, 0, 0.8768], ["Ga", "4c", 0.1946, 0, 0.7164], ["Ga", "4c", 0.3028, 0, 0.4469]], "relaxed_in": "r²SCAN", "starting_structure": "a calculated one from the Open Quantum Materials Database"}, "values": {"sites": {"Ir": {"isomer_shift_mm_per_s": 0.31, "quadrupole_splitting_mm_per_s": 1.75, "Vzz_1e21_V_per_m2": 11.1, "asymmetry": 0.35, "Vzz_axis": "along a"}}}, "ground_state": {"method": "r²SCAN", "program": "dft", "energy_above_hull_meV_per_atom": 14, "magnetic_order": "none"}, "notes_on_the_results": {"notes": ["The parameters are for atoms at rest. Velocities are for the γ ray of 73 keV. The splitting has the sign of eQVzz, for the ground level's tabulated quadrupole moment Q of +751 mb (Stone, IAEA, INDC(NDS)-0833, 2021).", "By Löwdin's projections in the DFT code, Ir's d orbitals hold 8.09 electrons, and dxy + dx²−y² − (dxz + dyz)/2 − dz² is +0.07, with z along the axis of Vzz. These counts move charge from anions to cations, so they compare only between sites with like neighbours, and to about 0.03 electron. A positive imbalance makes Vzz more positive, but uneven p orbitals, which aren't counted, often outweigh it.", "The isomer shift is against Ir metal, from the density at the nucleus by a straight line that is fitted to the measured shifts of 7 sites. So few sites make the known error itself unsure, and five of them are complex ions, which we calculated in salts of our own choice."]}, "run_times": {"this_property": ["r²SCAN single point with electric field gradients (8 atoms, 2,688 k-points): 2.5 min on 4 vCPUs (Intel Xeon).", "r²SCAN single point with electric field gradients on a coarser k-mesh as a check (8 atoms, 1,350 k-points): 50 s on 4 vCPUs (Intel Xeon).", "r²SCAN single point (8 atoms, 600 k-points): 49 s on 4 vCPUs (AMD EPYC).", "Together these used 17 vCPU-minutes."]}}